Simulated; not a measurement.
{"formula": "ZrPN3", "space_group": "C2/c", "property": "spin–orbit splittings at the band edges", "method": {"name": "r²SCAN with spin–orbit coupling", "program": "dft", "known_error": "In our tests on 11 semiconductors with no atom heavier than tellurium, r²SCAN's split-off energies were typically 5% under the measured ones (in Carrier and Wei, arXiv:cond-mat/0403409), while its gaps are usually too narrow, and its spin splittings have had only one test against measurement (Sakano et al., arXiv:1205.3005)."}, "notes": ["The bands, and so the gap, were made self-consistent with spin–orbit coupling, with no atom moved.", "The crystal has an inversion, which with time reversal keeps every level twofold, so no band's spins are split.", "Coordinates of k are in the reciprocal axes of the conventional cell.", "The remaining notes are on the crystal's structure and ground state.", "The gap in r²SCAN is typically 20 to 30% too narrow, by our tests."], "values": {"r²SCAN_gap_without_the_coupling_eV": 2.39, "r²SCAN_gap_with_the_coupling_eV": 2.39, "valence_top_at": "zone-boundary point k = (1, 0, 0)", "conduction_bottom_at": "near k = (0.17, 0, −0.42)", "valence_spin_splitting_meV": 0, "valence_spin_splitting_coefficient_α_eV_Å": 0, "conduction_spin_splitting_meV": 0, "conduction_spin_splitting_coefficient_α_eV_Å": 0}, "structure": {"cell": {"a": 9.821, "b": 8.862, "c": 5.261, "beta": 105.36}, "sites": [["Zr", "4e", 0, 0.1034, 0.25], ["Zr", "4e", 0, 0.6739, 0.25], ["P", "8f", 0.2097, 0.4079, 0.2533], ["N", "8f", 0.1211, 0.1043, 0.6561], ["N", "8f", 0.1285, 0.2578, 0.1343], ["N", "8f", 0.1435, 0.4698, 0.5002]], "relaxed_in": "r²SCAN", "starting_structure": "a calculated one from the Alexandria database"}, "ground_state": {"method": "r²SCAN", "program": "dft", "energy_above_hull_meV_per_atom": 0, "magnetic_order": "none"}, "notes_on_the_results": {"notes": ["Without the coupling, neither edge is a threefold level that lies clear of the other bands, so no split-off energy is given."]}, "run_times": {"this_property": ["r²SCAN+SOC single point with band energies (20 atoms, 48 k-points, with a search for the band edges over many further k-points): 17 s on 16 vCPUs (AMD EPYC)."]}}